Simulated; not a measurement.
{"formula": "C13H14CuN4O2S", "space_group": "P-1", "property": "Bader charges", "method": {"name": "r²SCAN+rVV10, with Bader's analysis of the density", "program": "our DFT code", "known_error": "In our tests on over 100 crystals, our DFT code's and VASP's mean charges of an element differed by 0.01 e in the median, and by about 0.3 e at most, in perchlorates, where our DFT code's match a calculation with all the electrons."}, "notes": ["Sites are numbered by element in the order of the structure's list, and are given only where an element's atoms differ by 0.05 e or more.", "A Bader charge is not an oxidation state: in a salt it's usually smaller, and in an alloy it also counts how the atoms share the space.", "Our own script averages the atoms' charges, and gives any maximum of the density on a bond between two like atoms of a non-metal or metalloid to those atoms.", "The remaining notes are on the crystal's structure and ground state.", "r²SCAN binds monovalent Cu in oxides too weakly against divalent Cu and the metal, by about 0.1 eV for each Cu atom in our test against measurement. So it makes Cu₂O unstable against CuO and Cu, though the real one is stable.", "Without a U, the gap in r²SCAN+rVV10 of a compound with moments on an open d shell can be several times too narrow.", "r²SCAN+rVV10 can choose the wrong magnetic order, or give one to a crystal that really has none."], "caution": "The crystal's structure or ground state is in some doubt; see the notes after the results.", "structure": {"cell": {"a": 7.841, "b": 9.367, "c": 9.897, "alpha": 92.58, "beta": 90.09, "gamma": 111.46}, "sites": [["Cu", "2i", 0.1269, 0.4648, 0.301], ["C", "2i", 0.0103, 0.6252, 0.1173], ["C", "2i", 0.0313, 0.2053, 0.0444], ["C", "2i", 0.0611, 0.9494, 0.3208], ["C", "2i", 0.0711, 0.2523, 0.5194], ["C", "2i", 0.11, 0.3209, 0.952], ["C", "2i", 0.1567, 0.8507, 0.9399], ["C", "2i", 0.2045, 0.6799, 0.1011], ["C", "2i", 0.2244, 0.5399, 0.7546], ["C", "2i", 0.251, 0.6462, 0.6472], ["C", "2i", 0.2752, 0.7954, 0.0103], ["C", "2i", 0.2967, 0.3863, 0.9169], ["C", "2i", 0.3545, 0.494, 0.8197], ["C", "2i", 0.4757, 0.0499, 0.6743], ["O", "2i", 0.2982, 0.619, 0.1754], ["O", "2i", 0.4004, 0.152, 0.7384], ["N", "2i", 0.05, 0.4787, 0.7893], ["N", "2i", 0.0911, 0.1629, 0.6136], ["N", "2i", 0.0982, 0.7518, 0.5068], ["N", "2i", 0.1016, 0.6634, 0.6076], ["H", "2i", 0.0104, 1.0315, 0.2777], ["H", "2i", 0.1177, 0.1578, 0.0977], ["H", "2i", 0.1176, 0.897, 0.2405], ["H", "2i", 0.1701, 0.0098, 0.3943], ["H", "2i", 0.2206, 0.1745, 0.6455], ["H", "2i", 0.2178, 0.9431, 0.8721], ["H", "2i", 0.3825, 0.7034, 0.6012], ["H", "2i", 0.3715, 0.9714, 0.6051], ["H", "2i", 0.3964, 0.3493, 0.9656], ["H", "2i", 0.422, 0.8445, 0.9948], ["H", "2i", 0.4022, 0.8876, 0.3824], ["H", "2i", 0.4973, 0.5408, 0.7919], ["H", "2i", 0.4868, 0.0175, 0.2511], ["H", "2i", 0.4957, 0.7559, 0.2282], ["S", "2i", 0.2719, 0.3667, 0.439]], "relaxed_in": "r²SCAN+rVV10", "starting_structure": "a measured one from the Crystallography Open Database"}, "values": {"mean_charges_e": {"Cu": 0.97, "C": 0.31, "O": -1.21, "N": -1.06, "H": 0.13, "S": -0.28}, "charges_of_unlike_sites_e": {"C1": 0.51, "C2": -0.04, "C3": 0.35, "C4": 1.05, "C5": 0.01, "C6": -0.05, "C7": 0.69, "C8": 0.57, "C9": 0.61, "C10": -0.05, "C11": -0.01, "C12": -0.01, "C13": 0.47, "N1": -1.36, "N2": -1.32, "N3": -0.72, "N4": -0.82, "H1": 0.04, "H2": 0.05, "H3": 0.05, "H4": 0.06, "H5": 0.52, "H6": 0.08, "H7": 0.12, "H8": 0.04, "H9": 0.08, "H10": 0.05, "H11": 0.05, "H12": 0.09, "H13": -0.01, "H14": 0.63}, "mean_basin_volumes_Å3": {"Cu": 13.5, "C": 9.4, "O": 15.6, "N": 12.3, "H": 6.0, "S": 30.2}}, "ground_state": {"method": "r²SCAN+rVV10", "program": "our DFT code", "energy_above_hull_meV_per_atom": 237, "magnetic_order": "antiferromagnetic", "kind_of_order_is_decided_in_this_method": false}, "notes_on_the_results": {"notes": ["The basins leave out 3% of the cell, where the density is under 0.001 electrons per bohr³.", "The remaining notes are on the crystal's structure and ground state.", "The magnetic order is undecided, since the lowest states are too close to rank with confidence.", "The gap depends on the order: in r²SCAN+rVV10 and on the same k-points, another state, with a net moment of 1.0 μB per formula unit, has a gap that is 0.07 eV narrower."]}, "run_times": {"this_property": ["Our DFT code, r²SCAN+rVV10 single point with Bader charges (70 atoms, 60 k-points, spin-polarised): 2.5 min on 16 vCPUs (AMD EPYC)."]}}